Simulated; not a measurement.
{"formula": "SrMgBr4", "space_group": "P2/m", "property": "band gap", "method": {"name": "HSE06, without phonons or spin–orbit coupling, but for the values that name the coupling", "program": "dft"}, "values": {"band_gap_eV": 4.86, "gap_type": "direct", "valence_top_at": "Γ", "conduction_bottom_at": "Γ", "least_direct_gap_eV": 4.86, "band_gap_with_spin_orbit_eV": 4.77}, "structure": {"cell": {"a": 6.253, "b": 4.112, "c": 7.341, "beta": 91.52}, "sites": [["Sr", "1a", 0, 0, 0], ["Mg", "1f", 0, 0.5, 0.5], ["Br", "2m", 0.237, 0, 0.3636], ["Br", "2n", 0.2563, 0.5, 0.801]], "relaxed_in": "r²SCAN+rVV10", "starting_structure": "a calculated one from the Alexandria database"}, "ground_state": {"method": "r²SCAN+rVV10", "program": "dft", "energy_above_hull_meV_per_atom": 76, "band_gap_eV": 4.3, "magnetic_order": "none"}, "notes_on_the_results": {"notes": ["The gap with spin–orbit coupling is HSE06's, less the 0.09 eV that the coupling takes from the gap in r²SCAN on this structure."], "on_the_method": {"known_error": "In our tests on ten ionic halides to which it gave 4 to 6 eV, HSE06 was 1.1 to 2.6 eV narrower than the measured band gap."}}, "run_times": {"this_property": ["HSE06 single point with band energies (6 atoms, 45 k-points, bands at 5 k-points): 10 s on 16 vCPUs (Intel Xeon).", "r²SCAN single point, 2 runs (6 atoms): 6 s (48 k-points) and 11 s (210 k-points) on 4 vCPUs (Intel Xeon).", "r²SCAN single point with band energies, 2 runs (6 atoms, 48 k-points): 5 s (bands at 5 k-points) and 9 s (bands at 117 k-points) on 4 vCPUs (Intel Xeon).", "r²SCAN+SOC single point with band energies (6 atoms, 48 k-points, with a search for the band edges over many further k-points): 9 s on 16 vCPUs (Intel Xeon).", "Together these used 7.1 vCPU-minutes.", "Of these, the runs added for a study of the band edges with spin–orbit coupling (methods run: r²SCAN, r²SCAN+SOC) used 4.5 vCPU-minutes.", "A calculation may also rest on runs that weren't added for it."]}}